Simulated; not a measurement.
{"formula": "TmRe2", "space_group": "P6_3/mmc", "property": "Bader charges", "method": {"name": "r²SCAN, with Bader's analysis of the density", "program": "our DFT code", "known_error": "In our tests on ten compounds of lanthanides with 4f in the core, our DFT code's charge on the lanthanide was 0.03 to 0.08 e higher than VASP's, and no other element's differed by more."}, "notes": ["A Bader charge is not an oxidation state: in a salt it's usually smaller, and in an alloy it also counts how the atoms share the space.", "Our own script averages the atoms' charges, and gives any maximum of the density on a bond between two like atoms of a non-metal or metalloid to those atoms.", "Electrons between the atoms, as in an electride, count as an atom's unless the density has a maximum there.", "The values leave out spin–orbit coupling.", "The remaining notes are on the crystal's structure and ground state.", "Tm is calculated as trivalent, with its 4f electrons held in the core, so their moment and levels are left out. Its PAW file is pslibrary's, regenerated with an added f projector that was set by agreement with VASP.", "The ground state's values with spin–orbit coupling are our DFT code's without it, plus the changes that VASP finds in r²SCAN, since our DFT code can't add it with our PAW files that hold 4f electrons in the core."], "structure": {"cell": {"a": 5.36, "c": 8.731}, "sites": [["Tm", "4f", "1/3", "2/3", 0.0618], ["Re", "2a", 0, 0, 0], ["Re", "6h", 0.8289, 0.6578, 0.25]], "relaxed_in": "r²SCAN", "starting_structure": "a calculated one from the Materials Project"}, "values": {"mean_charges_e": {"Tm": 1.54, "Re": -0.77}, "mean_basin_volumes_Å3": {"Tm": 14.0, "Re": 20.1}}, "ground_state": {"method": "r²SCAN", "program": "our DFT code", "energy_above_hull_meV_per_atom": 0, "magnetic_order_without_4f_moments": "none"}, "run_times": {"this_property": ["Our DFT code, r²SCAN single point with Bader charges (12 atoms, 486 k-points): 41 s on 4 vCPUs (AMD EPYC)."]}}